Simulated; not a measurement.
{"formula": "GaRhMoO6", "space_group": "P4_2nm", "property": "orbital make-up of the electronic states", "method": {"name": "r²SCAN, with Löwdin's projections of the states", "program": "our DFT code", "known_error": "In our tests on 61 crystals, our DFT code and VASP agreed within 0.05 eV on a centre and 1 point on a share nine times in ten, but another choice of orbitals often changes a share by 10 to 60% of itself, and typically moves a centre by 0.1 eV, or by 0.3 for an early metal's d and 0.7 for a metal's p."}, "notes": ["Our DFT code projects the states on free atoms' orbitals, made orthogonal by Löwdin's method, and our own script averages over energy, so counts and shares are approximate.", "A shell's centre is the mean energy of the middle 80% of its filled states, over all its element's atoms, and its marks are the means around their 10% and 90% points. Its count includes its share of the bonds, so a formally empty shell has one too.", "What a shell has below the lowest energy that is counted, as in the 2s bands of N, O and F, is left out, so its count can be short.", "Energies are from the valence-band top, and states are counted down to −12 eV, or −17 for Ga 4s. A shell may have gaps between its marks, so its centre is a mean and needn't be a level. Weight in a distant band can pull a mark far out, and the centre too.", "The shares of the highest filled and the lowest empty state are means over any states that are degenerate with them. Those within 0.3 eV can differ, since a flatter band nearby can outweigh that state.", "The rest of the states lies in shells that aren't named, such as most elements' outer s, or in no orbital, as between the atoms. Most metals' empty p shells aren't projected on, so their neighbours' counts and shares take in part of that weight."], "caution": "The crystal's structure or ground state is in some doubt; see the notes after the results.", "structure": {"cell": {"a": 4.612, "c": 8.906}, "sites": [["Ga", "2a", 0, 0, 0], ["Rh", "2a", 0, 0, 0.3326], ["Mo", "2a", 0, 0, 0.6619], ["O", "4c", 0.1915, 0.1915, 0.8259], ["O", "4c", 0.1996, 0.1996, 0.1626], ["O", "4c", 0.2024, 0.2024, 0.5092]], "relaxed_in": "r²SCAN", "starting_structure": "a calculated one from the Alexandria database"}, "values": {"filled_shells": {"Ga 4s": {"electrons_per_atom": 0.5, "centre_eV": -7.2, "lower_mark_eV": -8.4, "upper_mark_eV": -2.7}, "Ga 4p": {"electrons_per_atom": 0.7, "centre_eV": -5.56, "lower_mark_eV": -7.3, "upper_mark_eV": -2.5}, "Rh 4d": {"electrons_per_atom": 7.2, "centre_eV": -2.52, "lower_mark_eV": -6.4, "upper_mark_eV": -0.3}, "Mo 4d": {"electrons_per_atom": 3.3, "centre_eV": -5.45, "lower_mark_eV": -7.6, "upper_mark_eV": -2.0}, "O 2p": {"electrons_per_atom": 4.8, "centre_eV": -4.09, "lower_mark_eV": -6.9, "upper_mark_eV": -1.6}}, "shares_within_0.3_eV_of_the_valence_band_top_percent": {"Rh 4d": 54, "O 2p": 41, "Mo 4d": 4, "the rest": 1}, "shares_within_0.3_eV_of_the_conduction_band_bottom_percent": {"Mo 4d": 55, "Rh 4d": 20, "O 2p": 19, "Ga 4s": 2, "Ga 4p": 1, "the rest": 4}, "shares_of_the_highest_filled_state_percent": {"Rh 4d": 50, "O 2p": 47, "Mo 4d": 2, "the rest": 1}, "shares_of_the_lowest_empty_state_percent": {"Mo 4d": 57, "Rh 4d": 20, "O 2p": 17, "Ga 4s": 3, "the rest": 3}}, "ground_state": {"method": "r²SCAN", "program": "our DFT code", "energy_above_hull_meV_per_atom": 43, "magnetic_order": "none"}, "notes_on_the_results": {"notes": ["The remaining notes are on the crystal's structure and ground state.", "In r²SCAN, a gap as narrow as this crystal's is often half the real one, or less."]}, "run_times": {"this_property": ["Our DFT code, r²SCAN single point with density of states (18 atoms, 196 k-points, 1,008-point k-mesh for the density of states): 34 s on 16 vCPUs (AMD EPYC)."]}}